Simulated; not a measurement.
{"formula": "YCo3B2", "space_group": "P6/mmm", "property": "sound speeds, the Debye temperature, and rough estimates of the thermal conductivity", "method": {"name": "Christoffel's equation for sound, starting from the crystal as relaxed in vdW-DF3-opt2", "program": "VASP 6.6.1", "run_in": "vdW-DF3-opt2", "by_quantity": ["Debye temperature, longitudinal speed of sound, transverse speed of sound: vdW-DF3-opt2, from the elastic constants"], "in_general": "The elastic constants, from strained cells in the ground state's own method, give the speeds and the Debye temperature. Cahill's model gives the conductivity of a glass, and Slack's formula a rough one for the crystal, with no scattering calculated and the anharmonicity guessed from Poisson's ratio. In our test on 51 measured crystals, with r²SCAN's elastic constants, Slack's was typically off by a factor of 2.6, either way. The ground state's own program gives the stresses. Our own scripts fit the elastic constants to them, and apply the published formulas."}, "values": {"longitudinal_sound_speed_of_a_polycrystal_in_km/s": 7.22, "shear_sound_speed_of_a_polycrystal_in_km/s": 4.15, "Debye_mean_of_the_sound_speeds_in_km/s": 4.6, "highest_sound_speed_in_any_direction_in_km/s": 7.38, "lowest_sound_speed_in_any_direction_in_km/s": 3.72, "acoustic_impedance_of_a_polycrystal_in_MRayl": 53.6, "Debye_temperature_from_the_elastic_constants_in_K": 622, "least_lattice_thermal_conductivity_at_300_K_by_Cahill's_model_in_W/(m_K)": 1.39, "lattice_thermal_conductivity_at_300_K_by_Slack's_formula_in_W/(m_K)": null}, "structure": {"cell": {"a": 4.963, "c": 3.013}, "sites": [["Y", "1a", 0, 0, 0], ["Co", "3g", 0.5, 0, 0.5], ["B", "2c", "1/3", "2/3", 0]], "relaxed_in": "vdW-DF3-opt2", "starting_structure": "a measured one from the Crystallography Open Database"}, "notes_on_the_results": {"notes": ["Sound, from the elastic constants by VASP's vdW-DF3-opt2: in a polycrystal 7.22 km/s lengthwise and 4.15 in shear, from a bulk modulus of 216 GPa, a shear modulus of 128 GPa and a density of 7.42 g/cm³. Its acoustic impedance is 53.6 MRayl.", "The three waves' speeds in km/s are 7.35, 4.47 and 4.23 along a; 6.59, 4.23 and 4.23 along c. Over all directions they range from 3.72 to 7.38.", "Debye temperature: 622 K, from a mean speed of 4.60 km/s, which is over the single crystal's directions and weights the slowest waves most.", "Cahill's model gives 1.39 W/(m K) at 300 K for the conductivity that its lattice would have as a glass, which is roughly the least that it could have.", "In vdW-DF3-opt2 it is a metal, whose electrons carry and scatter heat, so Slack's estimate is left out."]}, "run_times": {"this_calculation": ["The learned potential PET-OMat, finite-difference Hessian to precondition DFT's relaxation, 4 runs (6 atoms): 1 to 10 s each on 4 vCPUs (Intel Xeon), summing to 19 s.", "VASP, vdW-DF3-opt2 relaxation in a fixed cell for the elastic constants, 4 runs (6 atoms, 4,312 k-points): from 3.0 min (1 step) to 20 min (2 steps) on 16 vCPUs (AMD EPYC), summing to 47 min.", "Together these used 12 vCPU-hours."]}}